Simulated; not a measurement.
{"formula": "Mg3Ni4As4", "space_group": "Immm", "property": "electric field gradients and quadrupole couplings", "method": {"name": "r²SCAN", "program": "our DFT code", "known_error": "In our tests on 74 crystals, 83 quadrupole couplings of various elements lay typically 10% from the measured ones, and within 25% four times in five, though small ones can be far off."}, "notes": ["The gradients are for atoms at rest. Vzz is the tensor's principal value of largest size. A coupling is the size of eQVzz/h, for the isotope's tabulated quadrupole moment Q (Stone, IAEA, INDC(NDS)-0833, 2021). A site's number counts its element's sites in the structure's order.", "The gradient at Ni is less sure than the known error says. In our repeats of gradients over 0.3 × 10²¹ V/m² that passed our other checks, our DFT code's and VASP's sizes differed by over a quarter at 17 of 48 sites of Ni and 12 of 44 of Ir, against 4% of all others."], "caution": "Some of these results are doubtful; see the notes after them.", "values": {"sites": {"Mg1": {"Vzz_1e21_V_per_m2": 0.19, "asymmetry": 0.24, "isotope": "25Mg", "quadrupole_coupling_size_MHz": 0.9, "highest_NQR_line_MHz": 0.267}, "Mg2": {"Vzz_1e21_V_per_m2": -0.13, "asymmetry": 0.25, "isotope": "25Mg", "quadrupole_coupling_size_MHz": 0.626, "highest_NQR_line_MHz": 0.186}, "Ni": {"Vzz_1e21_V_per_m2": 3.59, "asymmetry": 0.59, "isotope": "61Ni", "quadrupole_coupling_size_MHz": 14.1, "highest_NQR_line_MHz": 7.44}, "As1": {"Vzz_1e21_V_per_m2": 19.2, "asymmetry": 0.08, "Vzz_axis": "along b", "isotope": "75As", "quadrupole_coupling_size_MHz": 144, "highest_NQR_line_MHz": 72.1}, "As2": {"Vzz_1e21_V_per_m2": 1.55, "asymmetry": 0.02, "Vzz_axis": "along c", "isotope": "75As", "quadrupole_coupling_size_MHz": 11.7, "highest_NQR_line_MHz": 5.83}}}, "structure": {"cell": {"a": 3.901, "b": 6.568, "c": 12.728}, "sites": [["Mg", "2a", 0, 0, 0], ["Mg", "4j", 0.5, 0, 0.3752], ["Ni", "8l", 0, 0.3023, 0.3222], ["As", "4h", 0, 0.2031, 0.5], ["As", "4i", 0, 0, 0.2218]], "relaxed_in": "r²SCAN", "starting_structure": "a calculated one from the Alexandria database"}, "ground_state": {"method": "r²SCAN", "program": "our DFT code", "energy_above_hull_meV_per_atom": 62, "magnetic_order": "none"}, "notes_on_the_results": {"notes": ["By Löwdin's projections, As1's p orbital along the axis of Vzz holds 1.22 electrons, and the two across it 1.57 each on average; As2's p orbital along the axis of Vzz holds 1.43 electrons, and the two across it 1.40 each on average. These counts move charge from anions to cations, so they compare only between sites with like neighbours, and to about 0.03 electron. In our tests such counts followed large changes of a gradient, but not always those of about 10%.", "At Mg1, Mg2 and Ni, a coarser mesh of k-points may change the gradient by up to a quarter, or by 0.04 × 10²¹ V/m² where it is small."]}, "run_times": {"this_property": ["Our DFT code, r²SCAN single point with electric field gradients (11 atoms, 1,280 k-points): 23 s on 16 vCPUs (AMD EPYC).", "Our DFT code, r²SCAN single point with electric field gradients (11 atoms, 540 k-points): 29 s on 4 vCPUs (AMD EPYC).", "Our DFT code, r²SCAN single point (11 atoms, 540 k-points): 43 s on 4 vCPUs (AMD EPYC).", "Together these used 11 vCPU-minutes."]}}